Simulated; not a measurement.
{"material": "amorphous Ni₅₀B₄₀W₁₀", "nominal_atomic_percent": {"B": 40.0, "Ni": 50.0, "W": 10.0}, "how_its_cells_were_made": "The learned potential PET-MAD-S 1.6 cooled 6 melts of about 100 atoms (starting temperature 2900 to 3700 K) at 81 to 100 K/ps, with its pressure corrected to DFT's, to 45% of their starting temperature, and then to 300 K in a few ps. VASP, in r²SCAN at one k-point, without spin, then relaxed each glass's atoms and volume at 0 K. So fast a quench leaves more disorder than a real glass has, and the composition may really crystallise or unmix.", "cell": "Number 3 of 6. One cell's values scatter about the glass's.", "atoms_in_the_cell": {"B": 40, "Ni": 50, "W": 10}, "structure": {"method": "A learned potential's quench, relaxed in r²SCAN by VASP.", "cubic_cell_side_angstrom": 9.718, "positions_angstrom": {"B": [[8.75, 0.02, 5.57], [9.58, 7.58, 2.77], [4.97, 7.11, 4.5], [9.23, 1.51, 2.14], [0.8, 2.78, 6.31], [1.24, 4.02, 7.5], [8.94, 8.17, 9.34], [9.15, 2.93, 5.08], [7.31, 0.22, 2.56], [7.38, 7.83, 8.35], [3.28, 4.65, 4.97], [6.5, 1.66, 8.1], [3.0, 9.18, 6.17], [7.76, 2.93, 8.31], [2.42, 8.65, 0.42], [3.38, 1.69, 8.61], [4.3, 4.52, 1.21], [5.61, 7.77, 8.28], [4.53, 3.29, 5.5], [9.46, 6.59, 4.22], [4.97, 4.89, 7.84], [0.1, 0.39, 7.09], [7.08, 4.87, 5.75], [6.45, 6.8, 1.24], [2.55, 7.8, 7.16], [8.7, 6.38, 5.77], [6.48, 0.22, 6.97], [4.5, 1.78, 4.52], [2.15, 9.25, 4.42], [4.23, 2.69, 1.17], [3.77, 7.12, 3.26], [1.32, 1.6, 1.98], [6.25, 8.25, 4.83], [2.26, 4.21, 3.61], [1.28, 4.82, 0.94], [9.2, 5.0, 1.22], [7.71, 4.91, 8.36], [2.57, 7.29, 9.01], [4.45, 9.29, 0.99], [7.24, 1.97, 2.53]], "Ni": [[7.95, 1.75, 6.42], [7.78, 3.99, 0.29], [0.97, 8.48, 8.26], [8.48, 1.33, 4.0], [3.2, 6.78, 5.44], [8.19, 8.53, 3.97], [5.76, 5.35, 9.66], [4.14, 9.43, 4.51], [8.35, 3.55, 2.57], [2.69, 1.28, 3.39], [1.56, 6.13, 7.53], [8.95, 6.69, 7.65], [5.09, 8.35, 6.39], [6.01, 3.43, 1.67], [5.35, 5.71, 2.58], [5.11, 5.21, 5.51], [7.59, 8.26, 6.32], [6.25, 3.58, 7.07], [2.02, 0.95, 7.33], [0.76, 2.82, 3.57], [0.14, 4.85, 8.98], [8.19, 9.69, 8.15], [8.34, 8.56, 1.52], [1.66, 7.29, 3.61], [8.05, 6.19, 2.45], [2.02, 2.99, 9.03], [4.2, 3.62, 3.38], [6.93, 6.47, 4.61], [3.27, 4.24, 7.01], [6.41, 0.49, 4.95], [2.85, 5.27, 9.51], [3.05, 8.76, 2.38], [8.79, 4.16, 6.82], [9.64, 2.19, 8.17], [4.1, 6.58, 7.83], [5.17, 1.24, 9.61], [0.8, 1.02, 5.25], [0.23, 3.0, 0.91], [6.31, 8.76, 0.15], [8.02, 6.4, 0.08], [2.91, 5.66, 2.2], [8.55, 4.74, 4.51], [2.94, 1.03, 0.82], [4.47, 3.38, 8.98], [6.55, 6.16, 7.35], [2.59, 2.69, 5.3], [0.61, 5.21, 2.83], [0.61, 9.56, 2.99], [2.44, 3.33, 1.74], [4.31, 7.24, 0.71]], "W": [[5.17, 1.12, 2.49], [6.52, 3.06, 4.4], [5.78, 8.29, 2.69], [3.8, 9.12, 8.49], [1.16, 5.0, 5.39], [0.43, 0.41, 0.29], [4.66, 1.46, 6.79], [0.67, 8.14, 5.78], [7.7, 1.46, 0.4], [0.86, 7.11, 0.84]]}}, "density": {"method": "The volume that VASP's r²SCAN gave after the learned potential's quench.", "known_error": "Against 31 measured amorphous metals it was 3% high on average, and its root-mean-square error in a change was 9%.", "g_per_cm3": 9.42}, "resistivity": {"method": "Calculated by the Kubo–Greenwood formula, in r²SCAN without spin, by our plane-wave PAW DFT code, at 500 eV on a shifted 3×3×3 mesh. The formula's delta function is broadened to a half-width of 0.1 eV at 1/e of its height. The conductivity is averaged over the axes. The structure is VASP's relaxed one, with no thermal motion, so the temperature enters only by the Fermi function. Spin–orbit coupling, localisation beyond the cell, and a real sample's impurities, voids and surfaces are left out.", "known_error": "It narrowly missed our bar on 93 measured amorphous metals with under 40% of Mn, Fe and Co. It was about 10% low on average, and the root-mean-square error of the logarithm was 26% (32% among films), against 53% for one constant. By a split made afterwards, the 71 that are based on transition metals give 21% against 28%, with 83% of clearly different pairs in the right order, where our bar is 85%. All ten that measure over 300 µΩ cm came out at 0.4 to 0.7 of that. Only one of the 93 held nitrogen, and none was a boride or phosphide of an early transition metal.", "at_300_k_microohm_cm": 181.0, "at_other_broadenings_microohm_cm": {"0.05 eV": 192.0, "0.2 eV": 176.0, "0.4 eV": 170.0}, "notes_on_the_results": {"cautions": ["Among the checked alloys that were calculated at 100 to 200 µΩ cm, one constant did as well as this method (22%), so a small difference from another such alloy may not be real."]}}, "density_of_states": {"method": "Our sums over the same levels, in r²SCAN without spin, by our plane-wave PAW DFT code, each broadened by exp(−x²/s²) with s = 0.15 eV, and counting both spins.", "known_error": "It wasn't checked against measurements. A measured Sommerfeld coefficient is larger than the bare one, by the electrons' coupling to vibrations and spins.", "at_the_fermi_level_per_ev_and_atom": 0.45}, "run_times": ["r²SCAN ground state and Kubo–Greenwood sums in our DFT code (100 atoms): 100 s on 16 vCPUs (AMD EPYC)."]}